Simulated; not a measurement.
{"formula": "MgZrGe", "space_group": "Pnma", "property": "optical response and colour of a metal", "method": {"name": "r²SCAN", "program": "dft", "known_error": "In our tests on 21 metals, its reflectance near 633 nm missed the measured one by 4 percentage points in the median, but by 19 to 28 in copper, TiN and AuAl₂, and in an earlier test by 38 in VN."}, "notes": ["The spectrum is that of independent particles, without local fields or spin–orbit coupling. The free electrons' damping isn't calculated, but taken as 0.1 eV. The transitions between bands are smeared by 0.1 eV, and their lifetimes, which would smooth peaks and dips, are left out.", "A reflectance is a flat surface's at normal incidence, and the colour is that of its mirror reflection in daylight. They and ε are means over polarisations. The film is free-standing and has that mean ε, and the sunlight is AM1.5G. The sphere is far smaller than the wavelength, and a value for a range is a mean over photon energy. The dip is the lowest clear local minimum from 390 to 750 nm, and its place is only rough.", "The lowest plasmon is taken as the first energy at which ε₁ rises through zero with an ε₂ under 2, or under 5 if that zero is sharp. The strongest peak of energy loss can lie far higher. Over 8 eV ε₁ often grazes zero, so the plasmon can be many eV wide, and another zero could have counted. Its energy hasn't been tested against measurement."], "structure": {"cell": {"a": 6.899, "b": 3.934, "c": 8.377}, "sites": [["Mg", "4c", 0.1449, 0.25, 0.0599], ["Zr", "4c", 0.0324, 0.25, 0.6636], ["Ge", "4c", 0.2594, 0.25, 0.36]], "relaxed_in": "r²SCAN", "starting_structure": "a calculated one from the Alexandria database"}, "values": {"unscreened_plasma_energy_of_free_electrons_eV": 2.59, "least_unscreened_plasma_energy_over_polarisations_eV": 2.29, "polarisation_of_plasmon_and_onset": "along c", "lowest_plasmon_eV": 15.99, "interband_onset_eV": null, "reflectance_percent": {"450 nm": 48, "550 nm": 47, "633 nm": 48, "650 nm": 49}, "permittivity_at_633_nm": {"ε1": 4.9, "ε2": 18}, "dip_in_reflectance": {"wavelength_nm": 510, "reflectance_percent": 46}, "interband_ε2": {"0.5 eV": 44, "0.75 eV": 30, "1 eV": 28, "1.25 eV": 24, "1.5 eV": 24, "2 eV": 18, "3 eV": 17, "5 eV": 12}, "colour_CIELAB": {"L*": 74, "a*": 2, "b*": -1, "C*": 2}, "sunlight_absorbed_by_an_opaque_piece_percent": 48, "daylight_through_a_10_nm_film_percent": 26, "width_of_hyperbolic_range_eV": 0.0, "absorption_of_a_small_sphere_in_water_um2_per_um3": {"400 to 700 nm": 12, "700 to 1350 nm": 5.1}, "mean_interband_ε2_from_800_to_2500_nm": 29}, "ground_state": {"method": "r²SCAN", "program": "dft", "energy_above_hull_meV_per_atom": 59, "magnetic_order": "none"}, "notes_on_the_results": {"notes": ["The free electrons' plasma energy is 2.59 eV (2.3 along a, 2.7 along b and 2.8 along c). The plasmon is given for light polarised along c, where the crystal conducts best. That polarisation's ε₁ first rises through zero at 0.69 eV, but with an ε₂ of 35 that is too damped to count as a plasmon. The lowest zero that is sharp, or has little loss, is the plasmon at 15.99 eV.", "Up to 8 eV, the mean ε₂ of the transitions between bands has a local peak of 12 at 5.0 eV. For light polarised along c, the ε₂ of the transitions between bands is already over 1 at 0.3 eV, the lowest energy that is looked at, so no onset is given. A clear window, in which it stays under 1 just above the plasmon, is looked for only where the plasmon lies under 5 eV.", "At 633 nm, depending on the polarisation, it reflects 49% along a, 47% along b and 50% along c, a contrast of 3 points.", "The absorption of a small sphere of it in water has no strong, clear peak between 0.5 and 5 eV, but rises to 41 μm² per μm³ by 5 eV. The sphere's plasmon needs ε₁ near −3.5 and a small ε₂.", "From 2.91 eV to 3.46 eV, ε₁ is negative for one polarisation and positive for another, and that is the widest of several such stretches. But to count as hyperbolic it has to be larger in size than ε₂ in both, and no such range is 0.05 eV wide. Within that stretch it comes nearest at 3.16 eV, where ε is 2.5 + 19i along a, 4.3 + 18i along b and −4.1 + 17i along c."]}, "run_times": {"this_property": ["r²SCAN single point with independent-particle optics (12 atoms, 270 k-points, 135-point k-mesh for the optics, 160 bands, k·p interpolation between the k-points): 2.2 min on 4 vCPUs (Intel Xeon)."]}}